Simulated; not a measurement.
{"formula": "Cs2NaLiSe2", "space_group": "Ibam", "property": "Bader charges", "method": {"name": "r²SCAN+rVV10, with Bader's analysis of the density", "program": "our DFT code", "known_error": "In our tests on over 100 crystals, our DFT code's and VASP's mean charges of an element differed by 0.01 e in the median, and by about 0.3 e at most, in perchlorates, where our DFT code's match a calculation with all the electrons."}, "notes": ["A Bader charge is not an oxidation state: in a salt it's usually smaller, and in an alloy it also counts how the atoms share the space.", "Our own script averages the atoms' charges, and gives any maximum of the density on a bond between two like atoms of a non-metal or metalloid to those atoms.", "The remaining notes are on the crystal's structure and ground state.", "The gap in r²SCAN+rVV10 is typically 20 to 30% too narrow, by our tests."], "values": {"mean_charges_e": {"Cs": 0.73, "Na": 0.82, "Li": 0.88, "Se": -1.58}, "mean_basin_volumes_Å3": {"Cs": 39.0, "Na": 9.6, "Li": 4.1, "Se": 45.8}}, "structure": {"cell": {"a": 6.83, "b": 15.809, "c": 6.791}, "sites": [["Cs", "8j", 0.2535, 0.3261, 0], ["Na", "4a", 0, 0, 0.25], ["Li", "4b", 0.5, 0, 0.25], ["Se", "8j", 0.2297, 0.5905, 0]], "relaxed_in": "r²SCAN+rVV10", "starting_structure": "a calculated one from the Alexandria database"}, "ground_state": {"method": "r²SCAN+rVV10", "program": "our DFT code", "energy_above_hull_meV_per_atom": 9, "magnetic_order": "none"}, "run_times": {"this_property": ["Our DFT code, r²SCAN+rVV10 single point with Bader charges (12 atoms, 120 k-points): 45 s on 4 vCPUs (Intel Xeon)."]}}